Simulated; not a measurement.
{"formula": "Li5ReN4", "space_group": "Pmmn", "property": "refractive index and optical absorption", "method": {"name": "r²SCAN by independent particles, moved to HSE06's gap, without excitons, local fields, phonons or spin–orbit coupling", "program": "dft", "known_error": "In our tests on 54 crystals with direct gaps over 1.2 eV, it missed the refractive index measured below the gap by 3% on average, while Abbe numbers were about a quarter too high, and absorption near the edge was often only half the measured."}, "notes": ["If p, d or f levels of Re form a band edge, spin–orbit coupling mixes them, which can brighten a weak or forbidden transition, though not one that parity forbids, and can shrink the spread between polarisations.", "The remaining notes are on the crystal's structure and ground state.", "The gap in r²SCAN is typically 20 to 30% too narrow, by our tests."], "structure": {"origin_choice": 2, "cell": {"a": 6.602, "b": 6.683, "c": 4.866}, "sites": [["Li", "2a", 0.25, 0.25, 0.1983], ["Li", "8g", 0.0127, 0.5514, 0.2553], ["Re", "2b", 0.25, 0.75, 0.7775], ["N", "4e", 0.25, 0.5219, 0.9815], ["N", "4f", 0.5204, 0.25, 0.427]], "relaxed_in": "r²SCAN", "starting_structure": "a calculated one from the Materials Project"}, "values": {"refractive_index_at_long_wavelengths": 2.2, "electronic_permittivity": 4.82, "refractive_index_at_589_nm": 2.28, "refractive_index_at_589_nm_by_polarisation": {"along a": 2.29, "along b": 2.34, "along c": 2.22}, "birefringence_at_long_wavelengths": 0.107, "birefringence_at_589_nm": 0.123, "abbe_number": 18, "onset_of_direct_absorption_at_1_per_μm_eV": 4.3, "onset_above_band_gap_eV": 0.22, "onset_of_direct_absorption_at_10_per_μm_eV": 4.48, "direct_absorption_at_589_nm_per_μm": 0, "efficiency_of_an_ideal_solar_cell_0.5_μm_thick_by_direct_absorption_percent": 0.0}, "ground_state": {"method": "r²SCAN", "program": "dft", "energy_above_hull_meV_per_atom": 0, "magnetic_order": "none"}, "notes_on_the_results": {"notes": ["Every transition is moved up by 0.76 eV, which makes the least direct gap 4.08 eV, as in HSE06. That is also its band gap.", "The transition across r²SCAN's least direct gap, at Γ, is forbidden or nearly so: its Kane energy 2|p|²/m is under 0.01 eV. The first transition at that point whose mean Kane energy is 1 eV or more lies 0.66 eV higher.", "Some polarisation reaches 1 per μm at 4.26 eV, and at 4.44 eV all of them do, a spread of 0.17 eV. By axis, it is first reached at 4.41 eV along a, 4.26 eV along b and 4.44 eV along c.", "Up to 11 eV, the mean ε₂, smoothed, has peaks of 9.9 at 5.0 eV, 7.0 at 6.3 eV, 8.4 at 8.2 eV and 4.2 at 10.2 eV.", "The onsets share the error of HSE06's gap. In our tests on crystals other than halides to which it gave 4 to 6 eV, HSE06 missed 14 measured band gaps by 0.4 eV on average, nearly always too narrow, and 28 edges of absorption by as much, either way."]}, "run_times": {"this_property": ["HSE06 single point with band energies (20 atoms, 36 k-points, bands at 8 k-points): 17 s on 16 vCPUs (AMD EPYC).", "r²SCAN single point with independent-particle optics, 2 runs (20 atoms, 72 k-points): 14 s (1 k-point for the optics, 40 empty bands) and 2.6 min (61 empty bands) on 4 vCPUs (AMD EPYC).", "Together these used 16 vCPU-minutes."]}}